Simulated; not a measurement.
{"formula": "BiI3", "space_group": "R-3", "property": "an insulator's quasiparticle gap, as photoemission measures it", "method": {"name": "G₀W₀, starting from the crystal as relaxed in r²SCAN+rVV10", "program": "dft", "settings": {"start": "PBE"}, "as_run": ["G₀W₀ from PBE, by the DFT code, on the structure that r²SCAN+rVV10 relaxed in the DFT code, with the screening's full dependence on frequency and without spin–orbit coupling or phonons."], "by_quantity": ["band gap, least direct gap: G₀W₀ from PBE"], "in_general": "One step of many-body perturbation theory corrects a starting functional's band edges for screened exchange and correlation. Excitons, phonons and spin–orbit coupling, which usually lower absorption edges, are left out. Started from r²SCAN it averaged 0.1 eV above 24 simple solids' measured gaps, and started from HSE06 0.3, scattering by 0.2. From r²SCAN, shallow filled d levels left gaps too narrow, by 1.4 eV in CuCl and 0.5 in ZnO, probably partly because our basis is incomplete. The DFT code calculates the quasiparticle levels. Our own scripts extrapolate them in plane waves and k-points, interpolate the corrections onto the crystal's denser bands, and for heavy atoms may estimate spin–orbit coupling from its effect in r²SCAN.", "caveats": ["One step of GW depends on its start. From PBE it usually leaves gaps too narrow, most with shallow filled d levels, or where it more than doubles PBE's gap."]}, "notes": ["G₀W₀ from PBE, by the DFT code, on the structure that r²SCAN+rVV10 relaxed in the DFT code, with the screening's full dependence on frequency and without spin–orbit coupling or phonons."], "caution": "Some of these results are doubtful; see the notes after them.", "values": {"band_gap_by_G₀W₀_from_PBE_in_eV": 3.37, "least_direct_gap_by_G₀W₀_from_PBE_in_eV": 3.4, "excess_of_the_least_direct_gap_over_the_band_gap_by_G₀W₀_from_PBE_in_eV": 0.03}, "structure": {"cell": {"a": 7.55, "c": 20.871}, "sites": [["Bi", "6c", 0, 0, 0.1666], ["I", "18f", 0.0033, 0.3353, 0.9198]], "relaxed_in": "r²SCAN+rVV10", "starting_structure": "a measured one from the Crystallography Open Database"}, "notes_on_the_results": {"notes": ["Band gap by G₀W₀: 3.37 eV, indirect, from a point near k = (0.04, 0.06, 1.01) to the zone-boundary point k = (0, 0, 1.5). At their nearest, the two edges' k-points lie 0.17 Å⁻¹ apart. The least direct gap is 3.40 eV, at the zone-boundary point k = (0, 0, 1.5). Here k is in the reciprocal axes of the conventional cell.", "In PBE, G₀W₀'s two edge states lie 2.43 eV apart. With bare exact exchange in place of PBE's exchange and correlation they would lie 8.2 eV apart, so screening takes back 4.8 eV. The quasiparticles' weights Z are 0.75 at the top and 0.77 at the bottom.", "Convergence: 16 k-points, with the screening and the empty bands cut off at 100 eV, give an unconverged 3.31 eV. Extrapolating the mesh, from 8 and 16 points, changes that by 0.00 eV. Extrapolating the basis, by runs with harder PAW files and cutoffs of up to 260 eV on a coarser mesh, and by a remainder that is fitted to higher cutoffs in small cells, changes it by +0.06 eV. An edge lies between the mesh's points, where the correction is interpolated. The numerical error is about ±0.06 eV, mostly from the basis.", "Spin–orbit coupling narrows r²SCAN's gap by 1.23 eV."], "on_the_method": {"caveats": ["An edge lies between the mesh's points, where the correction is interpolated. The numerical error is about ±0.06 eV, mostly from the basis."], "uncertainty_of_the_calculation": {"band gap": "0.06 eV"}}}, "run_times": {"this_calculation": ["G₀W₀@PBE quasiparticle energies with their ground state, 4 runs (8 atoms): from 20 s (1 k-point, 846 bands, 100 eV screening cutoff) to 5.3 min (1 k-point, 1,727 bands, 165 eV screening cutoff) on 4 vCPUs (AMD EPYC), summing to 11 min.", "G₀W₀@PBE quasiparticle energies with their ground state, 2 runs (8 atoms): 2.0 min (1 k-point, 3,343 bands, 260 eV screening cutoff) and 3.5 min (16 k-points, 846 bands, 100 eV screening cutoff) on 16 vCPUs (AMD EPYC).", "r²SCAN+rVV10 single point with band energies (8 atoms, 3×3×3 k-mesh, bands at 2 k-points): 6 s on 4 vCPUs (AMD EPYC).", "r²SCAN single point, 2 runs (8 atoms): 5 s (3×3×3 k-mesh) and 10 s (5×5×5 k-mesh) on 4 vCPUs (AMD EPYC).", "r²SCAN single point with band energies, 4 runs (8 atoms, 3×3×3 k-mesh): from 5 s (bands at 4 k-points) to 12 s (bands at 52 k-points) on 4 vCPUs (AMD EPYC), summing to 37 s.", "r²SCAN+SOC single point with band energies (8 atoms, 3×3×3 k-mesh, with a search for the band edges over many further k-points): 12 s on 16 vCPUs (AMD EPYC).", "Together these used 2.3 vCPU-hours."]}}